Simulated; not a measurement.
{"formula": "Sr2NiIr3Sb4", "space_group": "P-4m2", "property": "relaxed structure and formation energy", "method": {"name": "r²SCAN", "program": "our DFT code", "known_error": "On compounds other than oxides and halides in our tests, it missed measured formation enthalpies by 0.06 eV per atom and volumes by 1.6% on average. Its competing phases and elements may have used any of our builds. Put on one zero, their energies agreed within 0.13 meV per atom in nine of ten, but about one magnetic run in fifty ended in another state."}, "notes": ["A learned potential took the relaxation's first steps, and DFT finished it. No distortion of lower symmetry was looked for, except any that an order of spins or orbitals brings, so the crystal may be unstable against one.", "The values with spin–orbit coupling rest on a further run, with no atom moved. All the others leave it out. In our tests on six compounds, our DFT code and VASP differed by 0.01 eV per atom on average in the coupling's effect on the formation energy.", "The hull is built from a list of measured and predicted phases of these elements, in the same method. Most of those were relaxed by a learned potential and then loosely by DFT, which in a few left the potential's cell as it was.", "In our tests the cohesive energies of 22 transition metals missed by 0.4 eV per atom on average, and a compound carries its elements' errors in proportion.", "The states at the Fermi level are averaged over about 0.1 eV.", "A label such as Ir1 counts that element's sites, in the structure's order.", "Our list of phases has no other structure of this formula, so none was compared."], "values": {"formation_energy_eV_per_atom": -0.571, "energy_above_hull_meV_per_atom": 40, "cohesive_energy_eV_per_atom": 4.55, "band_gap_eV": 0.0, "states_at_fermi_level_per_eV_per_atom": 0.53, "unenhanced_sommerfeld_coefficient_mJ_per_K2_per_mol_of_atoms": 1.26, "density_g_per_cm3": 9.79, "volume_Å3_per_atom": 22.01, "magnetic_order": "none", "formation_energy_with_spin_orbit_eV_per_atom": -0.557, "band_gap_with_spin_orbit_eV": 0.0, "states_at_fermi_level_with_spin_orbit_per_eV_per_atom": 0.53, "dimensions_of_bonding": 3, "is_polar": false, "nearest_neighbours_Å": {"Ir–Sb": 2.63, "Ni–Sb": 2.63, "Sr–Ni": 3.44}, "neighbours": {"Sr": "2 Ni at 3.44 Å, 6 Ir (2 at 3.44 and 4 at 3.53 Å) and 8 Sb at 3.50 Å [1 more Sb at 3.83 Å]", "Ni": "4 Sb at 2.63 Å, 4 Ir at 3.26 Å and 4 Sr at 3.44 Å", "Ir1": "4 Sb at 2.63 Å, 4 Ni at 3.26 Å and 4 Sr at 3.44 Å", "Ir2": "5 Sb at 2.63 Å and 4 Sr at 3.53 Å", "Sb1 and Sb2": "4 Ir at 2.63 Å, 4 Sb at 3.26 Å and 4 Sr at 3.50 Å", "Sb3": "3 Ir at 2.63 Å, 2 Ni at 2.63 Å and 4 Sr at 3.50 Å [1 more Sr at 3.83 Å]"}, "lowest_mixture_of_other_formulas": [{"formula": "IrSb2", "space_group": "P2_1/c", "share_of_atoms": 0.36, "formation_energy_eV_per_atom": -0.434, "structure_is_from": "the Materials Project"}, {"formula": "Sr5Sb4", "space_group": "Cmce", "share_of_atoms": 0.36, "formation_energy_eV_per_atom": -1.251, "structure_is_by_analogy": true}, {"formula": "NiIr", "space_group": "I4_1/amd", "share_of_atoms": 0.2, "formation_energy_eV_per_atom": -0.021, "structure_is_from": "Alexandria"}, {"formula": "Ir", "share_of_atoms": 0.08}], "energy_above_that_mixture_meV_per_atom": 40}, "structure": {"cell": {"a": 4.608, "c": 10.366}, "sites": [["Sr", "2g", 0, 0.5, 0.2461], ["Ni", "1a", 0, 0, 0], ["Ir", "1b", 0.5, 0.5, 0], ["Ir", "2g", 0, 0.5, 0.6226], ["Sb", "1c", 0.5, 0.5, 0.5], ["Sb", "1d", 0, 0, 0.5], ["Sb", "2g", 0, 0.5, 0.8766]], "relaxed_in": "r²SCAN", "before_relaxation": {"source": "a calculated one from the Alexandria database", "space_group": "P-4m2", "cell": {"a": 4.622, "c": 10.527}, "sites": [["Sr", "2g", 0, 0.5, 0.2454], ["Ni", "1a", 0, 0, 0], ["Ir", "1b", 0.5, 0.5, 0], ["Ir", "2g", 0, 0.5, 0.6241], ["Sb", "1c", 0.5, 0.5, 0.5], ["Sb", "1d", 0, 0, 0.5], ["Sb", "2g", 0, 0.5, 0.876]]}}, "notes_on_the_results": {"notes": ["The formation energy is relative to fcc Sr (ferromagnetic in r²SCAN, unlike the real metal; the moments lower that metal by about 8 meV per Sr atom), ferromagnetic fcc Ni, fcc Ir and rhombohedral Sb.", "No lower state came from starting with parallel or opposed spins. The first, coarse run had moments, which died in the relaxation."]}, "run_times": {"relaxation_and_ground_state": ["The learned potential PET-OMat, first guess at the structure, which DFT may not use (10 atoms): 11 s on 4 vCPUs (AMD EPYC).", "Our DFT code, r²SCAN single point, 8 runs: from 12 s (10 atoms, 144 k-points, light settings) to 58 s (20 atoms, 72 k-points, spin-polarised, light settings) on 4 vCPUs (AMD EPYC), summing to 3.9 min.", "Our DFT code, r²SCAN single point (20 atoms, 72 k-points, spin-polarised, light settings): 31 s on 16 vCPUs (AMD EPYC).", "Our DFT code, r²SCAN relaxation, 3 runs (10 atoms, 5 steps): from 18 s to 24 s (both of those: 192 k-points, spin-polarised) on 16 vCPUs (AMD EPYC), summing to 60 s.", "Our DFT code, r²SCAN single point with band energies (10 atoms, 196 k-points, bands at 121 k-points): 15 s on 16 vCPUs (AMD EPYC).", "Our DFT code, r²SCAN single point with density of states (10 atoms, 147 k-points, 1,176-point k-mesh for the density of states): 20 s on 16 vCPUs (AMD EPYC).", "Our DFT code, r²SCAN+SOC single point with density of states (10 atoms, 147 k-points, 1,176-point k-mesh for the density of states): 48 s on 16 vCPUs (AMD EPYC).", "Together these used 63 vCPU-minutes."]}}